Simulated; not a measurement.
{"formula": "Gd3NbO7", "space_group": "C222_1", "property": "a calculation that gave no result", "of": {"calculation": "a search for hops in a learned potential", "settings": {"ion": "O", "by": "interstitial"}}, "method": {"name": "a search for hops in a learned potential, for the crystal as relaxed in r²SCAN", "program": "UPET 0.3.1, and the DFT code"}, "notes": ["The remaining notes are on the crystal's structure and ground state.", "In a wide-gap oxide of Ti, V, Nb, Ta, Mo or W, the gap in r²SCAN is typically 0 to 15% below the measured edge of absorption, by our tests.", "r²SCAN can choose the wrong magnetic order, or give one to a crystal that really has none."], "caution": "The crystal's structure or ground state is in some doubt; see the notes after the results.", "structure": {"cell": {"a": 7.6, "b": 10.618, "c": 7.522}, "sites": [["Gd", "4a", 0.0347, 0, 0], ["Gd", "8c", 0.2325, 0.2685, 0.7593], ["Nb", "4a", 0.5023, 0, 0], ["O", "4b", 0, 0.1288, 0.25], ["O", "4b", 0, 0.5654, 0.25], ["O", "4b", 0, 0.8612, 0.25], ["O", "8c", 0.1763, 0.373, 0.0439], ["O", "8c", 0.2041, 0.3778, 0.4772]], "relaxed_in": "r²SCAN", "starting_structure": "a calculated one from the Materials Project"}, "ground_state": {"method": "r²SCAN", "program": "dft", "energy_above_hull_meV_per_atom": 0, "magnetic_order": "antiferromagnetic", "kind_of_order_is_decided_in_this_method": false}, "notes_on_the_results": {"notes": ["No barrier is given for interstitial O, since the search in the learned potential failed to reach the saddle of a hop that may decide the barrier. So DFT had no sound path to calculate. The search ran in the learned potential PET-OMat, in a supercell of 88 atoms that repeats every 10.7 Å, with the crystal's lattice held. The interstitial and its saddles were then relaxed again in a cell of 176 atoms (13.1 Å), whose energies are given. The potential has no notion of charge. The interstitial can rest in several forms. Form A is at (0.50, 0.12, 0.75), with 2 Nb at 2.07 Å, 2 Gd at 2.37 Å and 6 O at 2.37 to 2.75 Å. Form B, which is 1.98 eV higher, is a pair of O atoms 2.82 Å apart that share one O5 site. Form C, which is 1.97 eV higher, is at (0.74, 0.06, 0.00), with 1 Nb at 2.15 Å and 1 O at 1.48 Å. Form D, which is 1.97 eV higher, is at (0.48, 0.34, 0.14), with 1 O at 1.48 Å. Form E, which is 2.13 eV higher, is spread out, with 3 O atoms off their sites in place of 2, whose sites span 2.62 Å. Form F, which is 2.14 eV higher, is at (0.51, 0.71, 0.14), with 1 O at 1.48 Å. Energies are counted from the interstitial's lowest form. The interstitial's lowest hops are one from form D to form B, of 0.76 Å, with its saddle at 1.54 eV in the smaller cell; one from form B to form B, in which 4 atoms move, but not in step, by 0.85, 0.85, 0.76 and 0.76 Å, at 1.54 eV in the smaller cell; one from form D to form B, in which 3 atoms move, but not in step, by 0.86, 0.85 and 0.76 Å, at 1.55 eV in the smaller cell; one from form A to form D, in which 2 atoms move together, by 2.47 and 2.05 Å, at 1.97 eV in the smaller cell; one from form A to form E, in which 3 atoms move, but not in step, by 1.93, 1.83 and 0.79 Å, at 2.13 eV. A saddle that is given only for the smaller cell couldn't be followed into the larger. Of 80 candidate hops, 10 were followed to a saddle. The search dropped 6 of the 80 beforehand, for lying over about 5 eV halfway or for sliding to another resting place. As the potential relaxes them, without DFT, the hops that it followed to a saddle cross the crystal along a at 1.97 eV, which is at best an upper limit. That figure doesn't count as a value. Halfway along, and roughly relaxed by the potential in the smaller cell, 4 hops whose saddles weren't reached lie at 1.37 eV (though its saddle is probably over 1.53), 1.40 eV (though its saddle is probably over 1.52), 1.53 eV and 1.74 eV. The search broke down there, so that is no result. One of their bands had its highest image at 10.15 eV when given up, which is no result either. Every barrier, place, length and energy here, but the perfect crystal's, comes from structures that the learned potential relaxed and DFT didn't. Fixed settings of the search for hops, unless a run says otherwise: BFGS relaxes the defect's forms to 0.015 eV/Å or for 150 steps, whichever comes first. Each hop is first relaxed halfway along, in up to 5 of the roomiest ways past the atoms in between. Only hops that may bear on a barrier, and a few more, get a band, by one of those ways. Another way gets one only if its middle lies below that band's top, so a lower way can be missed. A band starts with 5 to 9 images between its ends, and has springs of 1 eV/Å² and the improved tangent. FIRE moves it to 0.3 eV/Å or for 25 steps, and then, with its top image climbing and looser limits for the others, to 0.04 eV/Å or for 80 steps. A band that passes a resting place is split there. A top image that hasn't settled is then moved on its own, by BFGS. A hop is given up if its ends relax to other places, if over 0.12 eV/Å is left on its top image, or if an atom jumps over 2.2 Å between images. In a larger cell BFGS relaxes each form and saddle to 0.01 eV/Å or for 110 steps, with a saddle kept from moving along its unstable mode, or along its band if none is found. It counts as lost there if its fastest atom's distance to one of its 4 nearest neighbours changes by over 0.3 Å. Any band still running 120 minutes into the search is stopped, and so is any relaxation at 180 minutes. Fixed settings of the denser bands in PET-OMat: up to 12 hops that still have no saddle, and may decide the easiest path or the barrier that was asked for, get such bands from two starts, and keep the lower. Those have 7 to 35 images between their ends, whatever number the run has set, and springs of 5 eV/Å². FIRE moves them whole for up to 250 steps, and only then do their top images climb, by BFGS. They are given up 220 minutes into the search, and in this potential the search's other two limits on time are 180 minutes longer than usual. Within one search, any second potential only recalculates the energies, with no atom moved, and its figures aren't given here.", "The remaining notes are on the crystal's structure and ground state.", "The magnetic order is undecided, since the lowest states are too close to rank with confidence.", "The gap depends on the order: in r²SCAN and on the same k-points, another state, with a net moment of 7.0 μB per formula unit, has a gap that is 0.16 eV narrower."]}, "run_times": {"this_calculation": ["The learned potential PET-OMat, relaxations and nudged elastic bands for an interstitial's hops, then single points of the smaller cell in MACE-MPA-0 (89 atoms, at least 10 paths, minima and saddles relaxed again with 177 atoms): 3.9 h on 16 vCPUs (AMD EPYC)."]}}